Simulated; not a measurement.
{"step": "Ni(CH3N(CH2)CH2CH2N(CH3)CH3)* → Ni* + CH3N(CH2)CH2CH2N(CH3)CH3*", "face": "NiSi(111)", "about": "Part of a network of reactions for the thermal atomic layer deposition of NiSi on itself. The slab was cut from the crystal at rev-vdW-DF2's lattice (a = 5.156, b = 3.364, c = 5.600 Å), and is 8.2 Å thick, with its lowest 57% of atoms held and Ni and Si outermost. In rev-vdW-DF2 it had the lowest surface energy, by only 1 to 3%, of 39 endings of 9 low-index faces that aren't polar, each in its smallest cell, at chemical potentials midway between those of the film's equilibria with its two neighbouring solids. In rev-vdW-DF2's tests of this slab with Cl, CO and an adatom, a finer k-mesh than the energies' moved an energy of adsorption by up to 0.01 eV (0.8%), a wider cell (where the site was the same) by 0.009 eV (0.7%), and more held layers by 0.03 eV (2.3%), where the percentages are of those energies' mean size.", "method": "Plane-wave PAW DFT in our DFT code. rev-vdW-DF2 made the structures and vibrations, from starts that learned potentials proposed, and r²SCAN+rVV10, optB88-vdW and RPBE are single points on those structures. optB88-vdW is close kin to rev-vdW-DF2, so their agreement shows little, and RPBE has no dispersion, so it binds large fragments too weakly. A star marks what is adsorbed. Each fragment is alone in its cell on a clean face, where a film that grows is crowded and rough. Energies are electronic, with no zero-point energy unless they say so. The slab is Ni42Si48, with its lowest 51 atoms held, in a cell of 1.16 nm² by 25 Å, with a dipole correction. Its k-mesh is 2×2 shifted for structures and 3×3 shifted for energies, which are extrapolated from a Gaussian smearing of 0.2 eV. Each energy had a search for lower electronic states. rev-vdW-DF2's also tested for a magnet, and the other methods have spin only where it found one. Wavenumbers are with the slab held still, so by the reduced mass the stretch of a bond to one of its atoms is too low, by up to about half where that atom is much the lighter. Reactants and products are each at their lowest found, and apart, from runs that aren't among those timed here. Atoms count as bonded within 1.22 times the sum of their covalent radii plus 0.1 Å, and hollows of different stacking aren't told apart.", "search": "The learned potential PET-MAD began 32 scans, and refined the lowest, which it also tried at 24 other places. Another learned potential climbed from 32 copies of the lowest tops. DFT tried 3 of the lowest paths, and a lower one may exist. Moves between sites and conformers are taken to be faster than the step. One calculator jumped between all these structures, which is the likely cause of any warning on its trajectory's energy.", "known_errors": ["Against 15 barriers of small molecules on Ru, Rh, Ir and NiAl, derived from measurements (three are those of functionals that match molecular beams, one of them RPBE), the mean absolute error was 0.41 eV (46% of the mean size) in rev-vdW-DF2, 0.50 (55%) in r²SCAN+rVV10, 0.35 (39%) in optB88-vdW and 0.16 (18%) in RPBE. On average rev-vdW-DF2 put the 7 from the gas 0.56 eV (77%) too low, the 5 splittings on the surface 0.29 eV (31%) too low and the 3 recombinations 0.28 eV (22%) too high. In rev-vdW-DF2, 29 differences between them of over 0.2 eV (0.87 on average) were 58% off, and 86% had the right sign. So rev-vdW-DF2 missed our pass mark (0.2 eV and 25%, with differences under 50% off and 85% right in sign). RPBE met it. Trends between faces are barely tested. No measured case had a halogen, a precursor or a large ligand, or was on Mo or a silicide.", "In all 26 whole reactions that were checked against tabulated enthalpies (of metal halides, carbonyls and RuO₄), all four methods put the way from the gaseous precursor to the film too far uphill, by a mean 1.6 to 1.9 eV a molecule (47% to 57% of the mean size). Their spread doesn't show this error, and how it's shared among the steps is unknown.", "A random 162 steps were searched again on PET-MAD alone, about three times as hard and from another seed. In rev-vdW-DF2 its top was over 0.1 eV lower (about 14% of a typical barrier) in 24, and that much higher in 11. Only 10 of the lower ones were converged saddles that lead to the products, and those were at most 0.5 eV lower.", "As a test of the program alone, VASP made r²SCAN+rVV10 single points on the same structures for 1099 steps of smaller fragments without spin. Its barriers differed from our DFT code's by a mean 0.004 eV (0.6% of their mean size), and by at most 0.03."], "outcome": "The top is a saddle that was converged on DFT's forces, with a negative curvature along its mode. DFT relaxations from its two sides gave the structures before and after it. Those could stop at 0.05 eV/Å, so either may be a shelf and no true minimum.", "top_above_the_reactants_eV": {"rev-vdW-DF2": 0.84, "r²SCAN+rVV10": 0.85, "optB88-vdW": 0.83, "RPBE": 0.96, "range": "0.13 eV, 15% of their mean size (0.02 eV without RPBE)"}, "reaction_energy_eV": {"rev-vdW-DF2": 0.4, "r²SCAN+rVV10": 0.45, "optB88-vdW": 0.44, "RPBE": 0.69, "range": "0.29 eV, 59% of their mean size (0.05 eV without RPBE)", "signs": "agree"}, "rates": {"about": "By transition-state theory, at kT/h over the highest in free energy of the top and the two sides, with no tunnelling, diffusion or count of equivalent paths. Where two fragments meet, a constant is per site, and is to be multiplied by both coverages. The adsorbate's atoms vibrate harmonically on a rigid slab, with imaginary modes and those under 50 cm⁻¹ raised to that, which understates the entropy of what is loosely bound.", "°C": [200, 300, 400], "forward": {"rev-vdW-DF2_zero_point_change_to_the_top_eV": 0.0, "rev-vdW-DF2_prefactor_over_the_top_at_300_°C_per_s": "3.4e+12", "log10_rate_constant_per_s": {"rev-vdW-DF2": [3.6, 5.1, 6.3], "r²SCAN+rVV10": [3.6, 5.1, 6.2], "optB88-vdW": [3.7, 5.3, 6.3], "RPBE": [2.3, 4.1, 5.4], "range": [1.4, 1.2, 0.9], "range_without_RPBE": [0.1, 0.2, 0.1]}}, "backward": {"rev-vdW-DF2_zero_point_change_to_the_top_eV": -0.02, "rev-vdW-DF2_prefactor_over_the_top_at_300_°C_per_s": "2.0e+13", "log10_rate_constant_per_s": {"rev-vdW-DF2": [8.7, 9.5, 10.1], "r²SCAN+rVV10": [9.3, 10.0, 10.5], "optB88-vdW": [9.3, 10.0, 10.5], "RPBE": [10.6, 11.1, 11.4], "range": [1.9, 1.6, 1.3], "range_without_RPBE": [0.6, 0.5, 0.4]}}}, "in_rev-vdW-DF2": {"apart": {"Ni(CH3N(CH2)CH2CH2N(CH3)CH3)*": "Ni to 1 Ni and 3 Si; C to 1 Si", "Ni*": "Ni to 3 Ni and 3 Si", "CH3N(CH2)CH2CH2N(CH3)CH3*": "C to 1 Si; N to 1 Si (×2)"}, "along_the_path": {"before": {"eV_against_the_top_on_the_structures_mesh": -0.55, "parting_Ni1–N16_Å": 2.18, "bonded": "Ni to 3 Si; C to 1 Si"}, "top": {"eV_against_the_top_on_the_structures_mesh": 0.0, "parting_Ni1–N16_Å": 2.61, "bonded": "Ni to 2 Ni and 3 Si; C to 1 Si; N to 1 Si"}, "after": {"eV_against_the_top_on_the_structures_mesh": -0.69, "parting_Ni1–N16_Å": 3.61, "bonded": "Ni to 5 Ni and 4 Si; C to 1 Si; N to 1 Si (×2)"}}, "at_the_top": {"bonds_to_the_slab_Å": {"Ni1–Si(s)": [2.16, 2.2, 2.23], "Ni1–Ni(s)": [2.58, 2.64], "C2–Si(s)": [1.92], "N5–Si(s)": [2.1]}, "own_bonds_Å": {"C2–N5": 1.5, "N5–C6": 1.49, "N5–C10": 1.49, "C10–C13": 1.52, "C13–N16": 1.47, "N16–C17": 1.47, "N16–C21": 1.47}, "bader_charge_e": -0.97, "bader_charges_e": {"Ni1": -0.33, "C2": -0.35, "N5": -1.08, "C6": 0.28, "C10": 0.29, "C13": 0.32, "N16": -0.93, "C17": 0.3, "C21": 0.29}, "work_function_eV": {"clean": 4.92, "with_it": 3.31}, "d_band_centre_of_the_bonded_atoms_when_clean_eV": -2.04, "largest_move_of_a_slab_atom_Å": 1.03, "wavenumbers_cm-1": "74i 61 79 91 106 116 152 173 210 222 260 265 279 281 298 307 350 402 438 445 474 526 636 689 784 790 887 940 984 1012 1015 1050 1068 1079 1111 1136 1143 1173 1181 1231 1239 1282 1297 1336 1375 1387 1391 1408 1412 1420 1423 1429 1431 1435 1445 1446 1448 2833 2845 2852 2924 2927 2933 2934 2964 2982 2991 2991 3005 3012 3025 3035", "structure_Å": "Ni1 0.00 0.00 0.10; C2 1.02 -3.48 1.86; H3 -0.07 -3.48 1.99; H4 1.45 -4.24 2.53; N5 1.55 -2.12 2.23; C6 2.88 -2.27 2.88; H7 2.76 -2.80 3.84; H8 3.54 -2.84 2.21; H9 3.33 -1.28 3.05; C10 0.58 -1.45 3.14; H11 0.58 -2.01 4.09; H12 -0.41 -1.58 2.68; C13 0.85 0.03 3.37; H14 1.89 0.27 3.11; H15 0.72 0.28 4.44; N16 -0.01 0.89 2.55; C17 -1.41 0.83 2.98; H18 -1.82 -0.18 2.87; H19 -1.51 1.15 4.05; H20 -2.01 1.50 2.35; C21 0.47 2.27 2.68; H22 -0.19 2.95 2.12; H23 0.48 2.59 3.75; H24 1.49 2.35 2.27; Ni(s) 0.51 -2.15 -1.34; Si(s) -1.59 -1.43 -0.55; Ni(s) -2.33 0.91 -0.55; Si(s) -0.21 2.10 -0.52; Si(s) 1.82 -1.11 0.42; Si(s) 1.38 -3.82 0.00"}}, "notes_on_the_results": {"doubts": ["The top moves an atom of the slab by 1.03 Å, so it doesn't simply lie on the face as that was cut.", "The minimum just after the top lies 0.26 eV below the products apart, so the way back from there is that much higher."]}, "run_times": ["a search for a fragment's poses with the learned potential PET-MAD (114 atoms): 1,024 s on 16 vCPUs (AMD EPYC).", "a search for a step's saddles with the learned potential PET-MAD (114 atoms): 2,897 s on 16 vCPUs (AMD EPYC).", "rev-vdW-DF2 search for a saddle and its ends in our DFT code, with the learned potential PET-MAD choosing the steps (114 atoms): 1,535 s on 16 vCPUs (AMD EPYC).", "rev-vdW-DF2 relaxation of a slab in our DFT code (90 atoms): 40 s on 16 vCPUs (AMD EPYC).", "rev-vdW-DF2 single point on a slab in our DFT code, with a search for lower electronic states, 3 runs (90 to 114 atoms): 27 to 591 s each on 16 vCPUs (AMD EPYC).", "r²SCAN+rVV10 single point on a slab in our DFT code, with a search for lower electronic states, 2 runs (90 to 114 atoms): 126 to 157 s each on 16 vCPUs (AMD EPYC).", "optB88-vdW single point on a slab in our DFT code, with a search for lower electronic states, 2 runs (90 to 114 atoms): 44 to 73 s each on 16 vCPUs (AMD EPYC).", "RPBE single point on a slab in our DFT code, with a search for lower electronic states, 2 runs (90 to 114 atoms): 29 to 47 s each on 16 vCPUs (AMD EPYC).", "searches for saddles and their ends with a learned potential, and not DFT (114 atoms): 54 s on one shared H100.", "rev-vdW-DF2 force constants of an adsorbate by finite differences in our DFT code, 4 runs (114 atoms): 565 to 791 s each on 16 vCPUs (AMD EPYC)."]}